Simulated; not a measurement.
{"formula": "CuMoO4", "space_group": "P-1", "property": "relaxed structure and formation energy", "method": {"name": "r²SCAN+U (U = 3 eV on Cu and 2.7 eV on Mo)", "program": "dft", "known_error": "On oxides, oxysalts and halides of mono- and divalent Cu in our tests, each left out of the fit of its elements' energies, it missed measured formation enthalpies by 0.02 eV per atom on average. Its competing phases and elements may have used any of our builds. Put on one zero, their energies agreed within 0.13 meV per atom in nine of ten, but about one magnetic run in fifty ended in another state."}, "notes": ["A learned potential took the relaxation's first steps, and DFT finished it. No distortion of lower symmetry was looked for, except any that an order of spins or orbitals brings, so the crystal may be unstable against one.", "The hull is built from a list of measured and predicted phases of these elements, in the same method. Most of those were relaxed by a learned potential and then loosely by DFT, which in a few left the potential's cell as it was.", "The energies of the metals with a U, and of O₂, F₂ and Cl₂, each have a shift that is fitted to measured formation enthalpies.", "A label such as Cu1 counts that element's sites, in the structure's order.", "A crystal with this formula and space group has been made, but this one began from another, predicted structure, and needn't have the same arrangement of atoms.", "The formation energy is relative to Cu's fitted energy, Mo's fitted energy and O₂'s fitted energy.", "The relaxed crystal is itself among the listed phases, one from the Materials Project.", "Its gap is called direct or indirect in the zone of the magnetic cell, which is twice as large as the crystal's primitive cell and folds its bands.", "In our tests on ten oxides and oxychlorides of divalent Cu, the gap in r²SCAN with a U missed measured ones by 0.4 eV on average, and was from 1.0 too narrow to 0.4 too wide.", "r²SCAN+U can choose the wrong magnetic order, or give one to a crystal that really has none."], "caution": "Some of these results are doubtful; see the notes after them.", "values": {"formation_energy_eV_per_atom": -1.542, "energy_above_hull_meV_per_atom": 17, "band_gap_eV": 2.12, "gap_is_direct": false, "least_direct_gap_eV": 2.28, "density_g_per_cm3": 4.84, "volume_Å3_per_atom": 12.77, "magnetic_order": "antiferromagnetic", "kind_of_order_is_decided_in_this_method": true, "net_moment_μB_per_formula_unit": 0.0, "dimensions_of_bonding": 3, "is_polar": false, "nearest_neighbours_Å": {"Mo–O": 1.7, "Cu–O": 1.91}, "neighbours": {"Cu1": "6 O (4 at 1.92 to 2.00, 1 at 2.31 and 1 at 2.59 Å) [CuO₆ octahedron, uneven bonds, angles 75 to 103°]", "Cu2": "6 O (5 at 1.91 to 2.21 and 1 at 2.64 Å) [CuO₆ octahedron, uneven bonds, angles 74 to 100°]", "Mo1 and Mo2": "6 O (4 at 1.70 to 1.92, 1 at 2.21 to 2.25 and 1 at 2.57 to 2.67 Å) [MoO₆ octahedron, uneven bonds, angles 68 to 105°]", "O1": "1 Mo at 1.88 Å and 3 Cu (1 at 1.94, 1 at 1.96 and 1 at 2.64 Å)", "O2": "2 Mo at 1.91 and 2.57 Å and 2 Cu at 1.97 and 2.00 Å", "O3": "2 Mo at 1.88 and 2.21 Å and 2 Cu at 1.97 and 2.59 Å", "O4": "3 Mo (1 at 1.92, 1 at 2.25 and 1 at 2.67 Å) and 1 Cu at 1.95 Å", "O5 and O6": "1 Mo at 1.70 Å and 1 Cu at 2.21 to 2.31 Å (Mo–O–Cu 171 to 173°)", "O7 and O8": "1 Mo at 1.74 Å and 1 Cu at 1.91 to 1.92 Å (Mo–O–Cu 160 to 164°)"}, "shortest_distances_of_other_pairs_Å": {"Cu–Cu": 2.91, "Cu–Mo": 3.07, "Mo–Mo": 3.25}, "lowest_mixture_of_other_formulas": [{"formula": "Cu3Mo2O9", "space_group": "P-1", "share_of_atoms": 0.778, "formation_energy_eV_per_atom": -1.447, "structure_is_from": "the Materials Project"}, {"formula": "MoO3", "space_group": "P2_1/c", "share_of_atoms": 0.222, "formation_energy_eV_per_atom": -1.901, "structure_is_from": "the Materials Project"}], "energy_above_that_mixture_meV_per_atom": 6}, "structure": {"cell": {"a": 6.336, "b": 7.101, "c": 7.418, "alpha": 73.9, "beta": 72.89, "gamma": 85.21}, "sites": [["Cu", "2i", 0.1836, 0.1872, 0.1614], ["Cu", "2i", 0.1899, 0.8029, 0.5005], ["Mo", "2i", 0.2178, 0.2311, 0.6402], ["Mo", "2i", 0.2199, 0.7721, 0.9952], ["O", "2i", 0.1334, 0.1856, 0.4329], ["O", "2i", 0.142, 0.8606, 0.7548], ["O", "2i", 0.1439, 0.8101, 0.2475], ["O", "2i", 0.1435, 0.157, 0.9205], ["O", "2i", 0.2065, 0.5241, 0.0434], ["O", "2i", 0.2148, 0.4802, 0.5914], ["O", "2i", 0.5001, 0.1723, 0.088], ["O", "2i", 0.5034, 0.8308, 0.419]], "relaxed_in": "r²SCAN+U (U = 3 eV on Cu and 2.7 eV on Mo)", "before_relaxation": {"source": "a calculated one from the Open Quantum Materials Database", "space_group": "P-1", "cell": {"a": 6.334, "b": 6.953, "c": 7.423, "alpha": 73.4, "beta": 73.05, "gamma": 84.94}, "sites": [["Cu", "2i", 0.1816, 0.1927, 0.1595], ["Cu", "2i", 0.187, 0.8007, 0.5032], ["Mo", "2i", 0.2211, 0.2269, 0.6396], ["Mo", "2i", 0.2208, 0.7761, 0.9967], ["O", "2i", 0.1355, 0.1886, 0.4283], ["O", "2i", 0.1427, 0.8652, 0.7512], ["O", "2i", 0.1452, 0.8078, 0.2513], ["O", "2i", 0.1494, 0.1475, 0.9233], ["O", "2i", 0.2021, 0.5192, 0.0443], ["O", "2i", 0.2164, 0.4844, 0.5962], ["O", "2i", 0.4955, 0.1742, 0.0876], ["O", "2i", 0.4967, 0.8335, 0.4226]]}}, "notes_on_the_results": {"notes": ["Through its 6 O, Cu1 shares edges with 2 Cu and 3 Mo, and corners with 4 Mo. Through its 6 O, Cu2 shares edges with 3 Cu and 2 Mo, and corners with 4 Mo. Through its 6 O, Mo1 shares edges with 3 Cu and 2 Mo, and corners with 4 Cu. Through its 6 O, Mo2 shares edges with 2 Cu and 3 Mo, and corners with 4 Cu.", "The strongest bonds, judged by their lengths, form a three-dimensional network, which would be layers without the Mo–O bonds of 2.57 Å or more.", "The crystal lies 17 meV per atom above another structure of this formula, a measured one (COD 1535336) in space group P-1 too but with its atoms arranged differently. That structure has a formation energy of −1.559 eV per atom and 11.2 Å³ per atom, and is listed with 12 atoms in its primitive cell. On its own mesh of k-points, that structure's gap is 2.0 eV in r²SCAN+U (a full calculation may find another magnetic order, and a gap that differs by about 1 eV).", "The MoO₃ in the mixture lies 29 meV per atom below a measured form, which is in space group Pnma (COD 9014987).", "Occupations of the d shells' natural orbitals, out of 1 for each spin, with U = 3 eV on Cu and 2.7 eV on Mo: Cu1, majority 0.99 × 4, 0.98 and minority 1.00, 0.99 × 2, 0.98, 0.31; Cu2, majority 0.99 × 4, 0.98 and minority 0.99 × 3, 0.98, 0.30; Mo1, majority 0.42, 0.40, 0.39 × 2, 0.37 and minority 0.41, 0.40, 0.39 × 2, 0.35; Mo2, majority 0.42, 0.40, 0.39 × 2, 0.37 and minority 0.42, 0.40, 0.39 × 2, 0.35.", "The electrons with a U may settle in several states, and this is the lowest that a search found in this cell."]}, "run_times": {"relaxation_and_ground_state": ["The learned potential PET-MAD, first guess at the structure, which DFT may not use (24 atoms): 15 s on 4 vCPUs (AMD EPYC).", "r²SCAN+U single point, 48 runs (spin-polarised): from 9 s (24 atoms, 36 k-points, light settings) to 72 s (48 atoms, 75 k-points) on 16 vCPUs, summing to 17 min.", "r²SCAN+U single point (24 atoms, 36 k-points, light settings): 15 s on 4 vCPUs (AMD EPYC).", "r²SCAN+U search for the lowest filling of the orbitals, 2 runs (spin-polarised, light settings): 28 s (48 atoms, 4 k-points) and 36 s (24 atoms, 8 k-points) on 4 vCPUs (AMD EPYC).", "r²SCAN+U relaxation (24 atoms, 36 k-points, spin-polarised, 8 steps): 26 s on 16 vCPUs (AMD EPYC).", "r²SCAN+U single point with band energies, 3 runs (48 atoms, 75 k-points, spin-polarised): from 64 s (bands at 15 k-points) to 2.5 min (bands at 89 k-points) on 16 vCPUs (AMD EPYC), summing to 5.1 min.", "Together these used 6.2 vCPU-hours."]}}